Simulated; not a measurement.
{"formula": "GeSi", "space_group": "F-43m", "property": "a dopant's or impurity's charge states, levels and formation energy", "of": {"defect": "H on Ge's site"}, "series": ["Guests on Ge's site in GeSi (F-43m)", "H on Ge's site in different crystals"], "results": {"r²SCAN": {"method": {"name": "r²SCAN supercell at one k-point, searched from several starting structures in PBEsol, corrected for its size, and set against HSE06's band edges, with the energies of the states that are stable or nearly so from a larger supercell of 128 atoms at four k-points", "program": "VASP 6.6.1 for the supercells and the alignment of the band edges, and our DFT code for the host's permittivities, gap in HSE06 and competing phases, with our own scripts for the search, the relaxations and the size correction", "known_error": "As it's run here, against 16 measured levels of s and p elements on a site (12 in Si or Ge), this method was 0.09 eV off on average, or 7% of the gap (34% at worst), where guessing mid-gap is 31% off. That passed our mark. It gave no value for 2 more. The tests of the method as it's run here weren't blind: the calculation, and our rules for which values count, were refined after results on those cases had been seen, though nothing was fitted to them. Formation energies were checked only for 8 interstitial 3d metals in Si, and were 0.43 eV (16%) from measured ones on average, and mostly too low.", "formation_energies": "They are VASP's, all raised by 0.04 eV, which is our DFT code's difference from it on single points at a charge of −1, each with its own elements. That is because VASP's PAW files here are lighter."}, "values": {"host_band_gap_in_HSE06_eV": 1.09, "stable_charges": [1, 0, -1, -2], "transition_levels": [{"charges": "+1/0", "above_valence_band_eV": 0.11, "below_conduction_band_eV": 0.98}, {"charges": "0/-1", "above_valence_band_eV": 0.46, "below_conduction_band_eV": 0.63}, {"charges": "-1/-2", "above_valence_band_eV": 0.91, "below_conduction_band_eV": 0.19}], "formation_energy_with_fermi_level_at_valence_band_top_eV": {"+1": 3.93, "0": 4.04, "-1": 4.5, "-2": 5.41, "-3": 6.73}, "formation_energy_with_fermi_level_in_mid_gap_eV": 3.96, "growth_for_these_energies": {"favours_the_defect": "most", "chemical_potentials_from_elements_at_0_K_eV": {"H": -0.71, "Ge": 0.0}, "in_equilibrium_with": ["the phases into which the crystal would decompose, in its place", "elemental Ge", "H₂ gas at 1000 K and 1 bar"]}, "unpaired_electrons": {"+1": 0, "0": 1, "-1": 0, "-2": 1}, "capture_of_a_carrier": {"check_of_the_relaxation_energy": {"method": "r²SCAN in VASP, on its own structures, corrected for each cell's size", "in_the_first_supercell_at_one_k_point_eV": 0.27, "in_128_atoms_with_four_k_points_eV": 0.23}, "charge_before": 0, "captures": "electron", "zero_phonon_line_eV": 0.63, "relaxation_energy_eV": 0.27, "mean_phonon_energy_meV": 31, "huang_rhys_factor": 8.6, "classical_barrier_to_nonradiative_capture_eV": 0.13, "emission_peak_if_radiative_eV": 0.37, "emission_width_at_300_K_eV": 0.29}}, "bader_charges": {"method": "Bader's partition of r²SCAN's density in our DFT code, on VASP's structures and spins, in units of e. They are usually much smaller than formal charges.", "by_the_cell's_charge": {"+1": {"guest": -0.69, "atom_that_it_replaces": -0.35, "nearest_neighbours": [{"element": "Si", "count": 1, "mean_charge": 0.98, "in_the_perfect_crystal": 0.35}]}, "0": {"guest": -0.69, "atom_that_it_replaces": -0.35, "nearest_neighbours": [{"element": "Si", "count": 1, "mean_charge": 0.97, "in_the_perfect_crystal": 0.35}]}, "−1": {"guest": -0.65, "atom_that_it_replaces": -0.35, "nearest_neighbours": [{"element": "Si", "count": 1, "mean_charge": 0.88, "in_the_perfect_crystal": 0.35}]}, "−2": {"guest": -0.69, "atom_that_it_replaces": -0.35, "nearest_neighbours": [{"element": "Si", "count": 1, "mean_charge": 0.89, "in_the_perfect_crystal": 0.35}]}}}, "second_code": {"method": "Our DFT code repeated the stable states in r²SCAN as single points on VASP's structures and spins, with its own PAW files and its own energies of the elements. It then searched each for a lower electronic state, with the spin free and the atoms held. The structures, the band edges, any change in a larger supercell and any hydrogen-like estimate are taken from the first calculation, so those aren't checked.", "levels_above_valence_band": {"(+1/0)": {"VASP_eV": 0.11, "dft_eV": 0.13, "difference_as_percent_of_the_gap": 1.6}, "(0/−1)": {"VASP_eV": 0.46, "dft_eV": 0.48, "difference_as_percent_of_the_gap": 1.6}, "(−1/−2)": {"VASP_eV": 0.91, "dft_eV": 0.91, "difference_as_percent_of_the_gap": -0.1}}, "formation_energy_from_the_elements_in_mid_gap": {"VASP_eV": 3.2, "dft_eV": 3.25, "difference_as_percent": 1.3}, "search_by_charge": {"+1": "It found no state more than 0.05 eV lower.", "0": "It found no state more than 0.05 eV lower.", "−1": "It found no state more than 0.05 eV lower.", "−2": "It found no state more than 0.05 eV lower."}}, "g0w0": {"method": "Our DFT code ran G₀W₀ from r²SCAN, without spin–orbit coupling, on the host's own cell, with a k-mesh of 4×4×4, and on the defect's closed shells, with the supercell's 54 sites and one k-point. A closed shell's quasiparticle gives the level with the atoms held, and our own code corrects that for the cell's size, taking its charge as a point. VASP's energy of the relaxation that follows is added where an electron leaves, and subtracted where one arrives. A level that takes several electrons at once is the mean of its steps. These levels weren't converged in the cell's size or checked against measurements, and a d or f level can depend strongly on the functional from which G₀W₀ starts.", "host's_gap_eV": 1.18, "levels": {"(+1/0)": {"r²SCAN's_level_as_percent_of_HSE06's_gap": 10, "G₀W₀'s_level_above_its_valence_band_eV": 0.2, "as_percent_of_its_gap": 17, "steps": [{"from_charge": 1, "to_charge": 0, "G₀W₀'s_level_with_the_atoms_held_eV": 0.46, "r²SCAN's_relaxation_energy_eV": 0.15, "change_in_a_larger_supercell_eV": -0.12}]}, "(0/−1)": {"r²SCAN's_level_as_percent_of_HSE06's_gap": 42, "G₀W₀'s_level_above_its_valence_band_eV": 0.54, "as_percent_of_its_gap": 45, "steps": [{"from_charge": -1, "to_charge": 0, "G₀W₀'s_level_with_the_atoms_held_eV": 0.2, "r²SCAN's_relaxation_energy_eV": 0.35, "further_fall_to_the_orientation_as_found_eV": 0.06, "note": "That relaxation is to the final state as relaxed again from its copy nearest the initial structure. The further fall is probably an artefact of this supercell and its k-point. It enters the level as a relaxation does, since the larger supercell's change counts from the orientation as found.", "change_in_a_larger_supercell_eV": -0.07}]}, "(−1/−2)": {"r²SCAN's_level_as_percent_of_HSE06's_gap": 83, "G₀W₀'s_level_above_its_valence_band_eV": 1.02, "as_percent_of_its_gap": 87, "steps": [{"from_charge": -1, "to_charge": -2, "G₀W₀'s_level_with_the_atoms_held_eV": 1.39, "r²SCAN's_relaxation_energy_eV": 0.22, "further_fall_to_the_orientation_as_found_eV": 0.05, "note": "That relaxation is to the final state as relaxed again from its copy nearest the initial structure. The further fall is probably an artefact of this supercell and its k-point. It enters the level as a relaxation does, since the larger supercell's change counts from the orientation as found.", "change_in_a_larger_supercell_eV": -0.09}]}}}}, "HSE06": {"method": {"name": "HSE06 supercell at one k-point, with the atoms relaxed from where r²SCAN left them after a search in PBEsol, and corrected for its size, with r²SCAN's changes of energy in a larger supercell of 128 atoms at four k-points", "program": "Our DFT code, after the semilocal runs in VASP 6.6.1, with our own scripts for the search, the relaxations and the size correction", "known_error": "As it's run here, against 18 measured levels of s and p elements on a site (13 in Si or Ge), this method was 0.08 eV off on average, or 9% of the gap (36% at worst), and mostly too high, where guessing mid-gap is 32% off. That passed our mark. The tests of the method as it's run here weren't blind: the calculation, and our rules for which values count, were refined after results on those cases had been seen, though nothing was fitted to them."}, "values": {"host_band_gap_eV": 1.09, "stable_charges": [1, 0, -1, -2], "transition_levels": [{"charges": "+1/0", "above_valence_band_eV": 0.09, "below_conduction_band_eV": 1.01}, {"charges": "0/-1", "above_valence_band_eV": 0.39, "below_conduction_band_eV": 0.7}, {"charges": "-1/-2", "above_valence_band_eV": 0.84, "below_conduction_band_eV": 0.26}]}}, "DD-RSH-CAM": {"method": {"name": "DD-RSH-CAM supercell at one k-point, with the atoms relaxed from where r²SCAN left them after a search in PBEsol, and corrected for its size, with r²SCAN's changes of energy in a larger supercell of 128 atoms at four k-points", "program": "Our DFT code, after the semilocal runs in VASP 6.6.1, with our own scripts for the search, the relaxations and the size correction", "known_error": "As it's run here, against 16 measured levels of s and p elements on a site (13 in Si or Ge), this method was 0.10 eV off on average, or 10% of the gap (42% at worst), and mostly too high, where guessing mid-gap is 31% off. That passed our mark. It gave no value for 2 more. The tests of the method as it's run here weren't blind: the calculation, and our rules for which values count, were refined after results on those cases had been seen, though nothing was fitted to them."}, "values": {"host_band_gap_eV": 1.01, "stable_charges": [1, 0, -1, -2], "transition_levels": [{"charges": "+1/0", "above_valence_band_eV": 0.04, "below_conduction_band_eV": 0.96}, {"charges": "0/-1", "above_valence_band_eV": 0.29, "below_conduction_band_eV": 0.72}, {"charges": "-1/-2", "above_valence_band_eV": 0.78, "below_conduction_band_eV": 0.23}], "capture_of_a_carrier": {"check_of_the_relaxation_energy": {"method": "r²SCAN in VASP, on its own structures, corrected for each cell's size", "in_the_first_supercell_at_one_k_point_eV": 0.27, "in_128_atoms_with_four_k_points_eV": 0.23}, "charge_before": 0, "captures": "electron", "zero_phonon_line_eV": 0.72, "relaxation_energy_eV": 0.27, "mean_phonon_energy_meV": 29, "huang_rhys_factor": 9.4, "classical_barrier_to_nonradiative_capture_eV": 0.18, "emission_peak_if_radiative_eV": 0.44, "emission_width_at_300_K_eV": 0.29}}}}, "formation_energy_from_the_elements_in_mid_gap": {"about": "The guest comes from its element at 0 K, and any atom that it replaces returns to its own, so no compound limits their chemical potentials. The Fermi level is in the middle of HSE06's gap, and each method has its own lowest charge there. The elements have r²SCAN's structures and magnetic orders in each method, but for weak moments and moves worth under 0.05 eV, and any change that r²SCAN found in a larger supercell is added in each. Unless it's noted otherwise, the r²SCAN and rev-vdW-DF2 values are VASP's, shifted by our DFT code's difference from it on single points in r²SCAN. The HSE06 value comes from the same code and supercells as its levels, with no dispersion forces. The rev-vdW-DF2 value comes from single points in VASP on r²SCAN's structures and spins, at each charge within 0.5 eV of the lowest in r²SCAN. HSE06's and rev-vdW-DF2's formation energies haven't been checked against measurements.", "r²SCAN": {"program": "VASP, shifted towards our DFT code", "charge": -1, "energy_eV": 3.25}, "HSE06": {"program": "our DFT code", "charge": -1, "energy_eV": 3.38, "by_charge_with_fermi_level_at_valence_band_top_eV": {"+1": 3.44, "0": 3.53, "−1": 3.92, "−2": 4.76}}, "rev-vdW-DF2": {"program": "VASP, shifted towards our DFT code", "charge": -1, "energy_eV": 2.49}, "agreement": {"on_the_sign": "they agree", "spread_eV": 0.89, "spread_as_percent_of_the_mean_size": 29}}, "explaining_quantities": {"about": "These are for the first supercell, and the charges that came out stable, except those whose energy is only an estimate. Each functional relaxes from the last one's structure, and stops once it's predicted to gain under 8 meV more (16 in r²SCAN, after its first step), so distances may be a few hundredths of an Å off its own minimum, or still the last one's. One k-point can split bonds that should be equal, by as much as 6% for a soft centre in a narrow gap, and so a splitting of that size doesn't show a real distortion. A guest's move off its site may be false too. Orbitals are Kohn–Sham ones at the supercell's one k-point, which misses the band edges, and count from that functional's own valence-band top with no correction for the cell's charge, so they aren't transition levels. The nearest atoms needn't all be bonded.", "host_band_edges_on_r²SCAN's_structure_with_the_mean_potentials_aligned": {"r²SCAN": {"valence_band_top_eV": 0.0, "conduction_band_bottom_eV": 0.78}, "HSE06": {"valence_band_top_eV": -0.21, "conduction_band_bottom_eV": 0.89}}, "host_static_permittivity_in_r²SCAN_principal_values": [13.0, 13.0, 13.0], "r²SCAN": {"moments_and_shares": "within VASP's atomic spheres", "nearest_atoms_of_the_replaced_atom_Å": {"Si": [2.4, 2.4, 2.41, 2.4]}, "by_charge": {"+1": {"nearest_atoms_Å": {"Si": [1.5, 2.84, 2.98, 2.99]}, "guest_off_its_site_Å": 1.01, "largest_move_of_a_host_atom_Å": 0.13, "the_cell's_moment_μB": 0, "highest_filled_orbital": {"eV": -0.41, "percent_on_the_guest": 0}, "lowest_empty_orbital": {"eV": 0.29, "percent_on_the_guest": 0}}, "0": {"nearest_atoms_Å": {"Si": [1.49, 2.63, 2.89, 2.9]}, "guest_off_its_site_Å": 1.03, "largest_move_of_a_host_atom_Å": 0.24, "the_cell's_moment_μB": 1, "moment_on_the_guest_μB": 0.0, "highest_filled_orbital": {"eV": -0.02, "percent_on_the_guest": 1}, "lowest_empty_orbital": {"eV": 0.54, "percent_on_the_guest": 0}}, "-1": {"nearest_atoms_Å": {"Si": [1.53, 2.22, 2.83, 2.86]}, "guest_off_its_site_Å": 1.13, "largest_move_of_a_host_atom_Å": 0.44, "the_cell's_moment_μB": 0, "highest_filled_orbital": {"eV": -0.16, "percent_on_the_guest": 0}, "lowest_empty_orbital": {"eV": 0.76, "percent_on_the_guest": 0}}, "-2": {"nearest_atoms_Å": {"Si": [1.49, 2.39, 2.61, 2.84]}, "guest_off_its_site_Å": 1.21, "largest_move_of_a_host_atom_Å": 0.74, "the_cell's_moment_μB": 1, "moment_on_the_guest_μB": 0.0, "highest_filled_orbital": {"eV": 0.21, "percent_on_the_guest": 1}, "lowest_empty_orbital": {"eV": 0.55, "percent_on_the_guest": 0}}}}, "HSE06": {"moments_and_shares": "Hirshfeld's and Voronoi's, in our DFT code", "nearest_atoms_of_the_replaced_atom_Å": {"Si": [2.4, 2.4, 2.41, 2.4]}, "by_charge": {"+1": {"nearest_atoms_Å": {"Si": [1.5, 2.87, 3.01, 3.03]}, "guest_off_its_site_Å": 1.01, "largest_move_of_a_host_atom_Å": 0.14, "the_cell's_moment_μB": 0, "highest_filled_orbital": {"eV": -0.47, "percent_on_the_guest": 1}, "lowest_empty_orbital": {"eV": 0.7, "percent_on_the_guest": 5}}, "0": {"nearest_atoms_Å": {"Si": [1.5, 2.66, 2.89, 2.9]}, "guest_off_its_site_Å": 1.01, "largest_move_of_a_host_atom_Å": 0.19, "the_cell's_moment_μB": 1, "moment_on_the_guest_μB": 0.02, "highest_filled_orbital": {"eV": -0.01, "percent_on_the_guest": 6}, "lowest_empty_orbital": {"eV": 0.91, "percent_on_the_guest": 6}}, "-1": {"nearest_atoms_Å": {"Si": [1.54, 2.27, 2.8, 2.83]}, "guest_off_its_site_Å": 1.09, "largest_move_of_a_host_atom_Å": 0.44, "the_cell's_moment_μB": 0, "highest_filled_orbital": {"eV": -0.18, "percent_on_the_guest": 6}, "lowest_empty_orbital": {"eV": 1.08, "percent_on_the_guest": 3}}, "-2": {"nearest_atoms_Å": {"Si": [1.5, 2.43, 2.57, 2.79]}, "guest_off_its_site_Å": 1.14, "largest_move_of_a_host_atom_Å": 0.69, "the_cell's_moment_μB": 1, "moment_on_the_guest_μB": 0.01, "highest_filled_orbital": {"eV": 0.17, "percent_on_the_guest": 3}, "lowest_empty_orbital": {"eV": 0.86, "percent_on_the_guest": 3}}}}, "DD-RSH-CAM": {"moments_and_shares": "Hirshfeld's and Voronoi's, in our DFT code", "nearest_atoms_of_the_replaced_atom_Å": {"Si": [2.4, 2.4, 2.41, 2.4]}, "by_charge": {"+1": {"nearest_atoms_Å": {"Si": [1.49, 2.81, 2.95, 2.97]}, "guest_off_its_site_Å": 0.97, "largest_move_of_a_host_atom_Å": 0.13, "the_cell's_moment_μB": 0, "highest_filled_orbital": {"eV": -0.45, "percent_on_the_guest": 1}, "lowest_empty_orbital": {"eV": 0.6, "percent_on_the_guest": 6}}, "0": {"nearest_atoms_Å": {"Si": [1.5, 2.59, 2.83, 2.84]}, "guest_off_its_site_Å": 0.98, "largest_move_of_a_host_atom_Å": 0.26, "the_cell's_moment_μB": 1, "moment_on_the_guest_μB": 0.02, "highest_filled_orbital": {"eV": -0.08, "percent_on_the_guest": 6}, "lowest_empty_orbital": {"eV": 0.73, "percent_on_the_guest": 6}}, "-1": {"nearest_atoms_Å": {"Si": [1.54, 2.22, 2.76, 2.79]}, "guest_off_its_site_Å": 1.07, "largest_move_of_a_host_atom_Å": 0.45, "the_cell's_moment_μB": 0, "highest_filled_orbital": {"eV": -0.25, "percent_on_the_guest": 6}, "lowest_empty_orbital": {"eV": 1.01, "percent_on_the_guest": 3}}, "-2": {"nearest_atoms_Å": {"Si": [1.49, 2.35, 2.54, 2.77]}, "guest_off_its_site_Å": 1.15, "largest_move_of_a_host_atom_Å": 0.74, "the_cell's_moment_μB": 1, "moment_on_the_guest_μB": 0.01, "highest_filled_orbital": {"eV": 0.14, "percent_on_the_guest": 2}, "lowest_empty_orbital": {"eV": 0.74, "percent_on_the_guest": 3}}}}}, "structure": {"host": {"relaxed_in": "r²SCAN", "relaxed_by": "our DFT code", "cell": {"a": 5.547}, "sites": [["Ge", "4a", 0, 0, 0], ["Si", "4c", 0.25, 0.25, 0.25]], "starting_structure": "a calculated one from the Materials Project"}, "defect_in_r²SCAN": {"supercell_vectors_Å": [[-8.32, 0.0, 8.32], [0.0, 8.32, 8.32], [-8.32, 8.32, 0.0]], "the_16_nearest_atoms_from_the_guest_by_charge_Å": {"+1": [["Si", -0.87, 0.86, -0.87], ["Si", 1.94, 0.68, 1.95], ["Si", -0.8, -2.0, 2.05], ["Si", 2.06, -2.01, -0.81], ["Ge", -2.21, 2.21, 0.57], ["Ge", 0.57, 2.21, -2.21], ["Ge", -2.21, -0.57, -2.21], ["Ge", 3.31, 2.14, 0.56], ["Ge", 0.56, 2.15, 3.32], ["Ge", -2.17, -3.31, 0.57], ["Ge", 0.57, -3.32, -2.17], ["Ge", 3.36, -0.53, -2.18], ["Ge", -2.18, -0.53, 3.36], ["Si", 1.96, 3.57, -0.81], ["Si", -0.81, 3.57, 1.96], ["Si", -3.58, -1.95, -0.81]], "0": [["Si", -0.9, 0.78, -0.9], ["Si", 1.81, 0.52, 1.83], ["Si", 1.89, -2.06, -0.74], ["Si", -0.74, -2.06, 1.9], ["Ge", 0.52, 2.13, -2.26], ["Ge", -2.26, 2.13, 0.53], ["Ge", -2.24, -0.67, -2.24], ["Ge", 3.26, 2.03, 0.56], ["Ge", 0.55, 2.04, 3.28], ["Ge", 3.27, -0.67, -2.18], ["Ge", -2.19, -0.66, 3.29], ["Si", 1.93, 3.46, -0.84], ["Si", -0.84, 3.47, 1.94], ["Ge", 0.55, -3.44, -2.2], ["Ge", -2.2, -3.44, 0.56], ["Si", 1.92, 0.71, -3.6]], "-1": [["Si", 1.02, 0.51, 1.01], ["Si", -1.54, 0.14, -1.59], ["Si", 0.68, -2.3, -1.5], ["Si", -1.49, -2.34, 0.71], ["Ge", -0.35, 1.88, 2.43], ["Ge", 2.44, 1.87, -0.36], ["Ge", 2.36, -0.97, 2.35], ["Ge", -3.08, 1.72, -0.45], ["Ge", -0.43, 1.73, -3.1], ["Si", -1.78, 3.16, 0.98], ["Si", 1.0, 3.17, -1.8], ["Ge", -3.02, -0.99, 2.26], ["Ge", 2.26, -0.98, -3.04], ["Si", -1.74, 0.41, 3.73], ["Si", 3.74, 0.41, -1.76], ["Ge", 2.32, -3.75, -0.42]], "-2": [["Si", 0.99, -0.92, -0.63], ["Si", -1.57, 1.8, -0.06], ["Si", 0.37, 1.61, 2.02], ["Si", -1.61, -0.51, 2.28], ["Ge", -0.45, -2.3, -1.95], ["Ge", 2.37, 0.55, -1.91], ["Ge", 2.31, -2.19, 0.94], ["Ge", -3.11, 0.69, -1.7], ["Ge", -0.5, 3.29, -1.73], ["Si", -1.86, -0.78, -3.18], ["Si", 0.91, 1.98, -3.19], ["Ge", -3.12, -2.07, 1.01], ["Si", -1.84, -3.53, -0.43], ["Ge", 2.17, 3.23, 0.98], ["Si", 3.65, 1.96, -0.42], ["Ge", 2.16, 0.72, 3.62]]}}}, "notes": {"on all the methods": ["Charges from +3 to −3 were calculated, in a supercell of 54 atoms whose images lie 11.8 Å apart. There, at one mean-value k-point, away from Γ, VASP relaxed 96 defect structures with PBEsol, and then, with r²SCAN, the best at each charge that the defect held. A relaxation stops, often at its first step in the second functional, once it is predicted to gain under 4 meV more in the first or 8 meV in the second (16 after its first step), and that gain is counted. One that runs out of steps may have up to 50 meV left. The size correction (after Kumagai and Oba) uses a static permittivity of 13.0. Of the structures in PBEsol, 60 began from random distortions, at charges of +1, 0, −1, −2 and −3, and five of these came to no usable end. Where PBEsol left other forms near the best there, the lowest few were relaxed in r²SCAN too. Last, seven in PBEsol began from the best structure of a nearby charge. That stage, with its finds carried to nearby charges, lowered the first supercell's own state by 0.26 eV at −2. Since the first supercell's size can decide between close structures, three more of them, at charges of −1 and −2, were relaxed in r²SCAN in a larger one too. No clearly lower state came of that.", "That near the conduction-band bottom, and at so high a charge, (−1/−2) may not lie in the gap at all, given the error of the correction for the cell's size.", "Only the nearest neighbours are listed, so longer bonds may be left out.", "Every value leaves out spin–orbit coupling, which in r²SCAN narrows the host's gap by 0.06 eV (7%).", "The host was relaxed with its symmetry kept. On a coarser k-mesh that both codes took, VASP's gap with the supercell's PAW files differs from our DFT code's in HSE06 by +0.009 eV (+0.9%), and in DD-RSH-CAM by +0.058 eV (+5.8%). The conduction-band bottom is set by our DFT code's gap, so depths below it from VASP's cells would change by as much against VASP's own.", "DD-RSH-CAM's share of exact exchange comes from the electronic permittivity in r²SCAN, and wasn't made self-consistent. Fitted to the screening in the random-phase approximation on r²SCAN's bands, its inverse range is 1.22 Å⁻¹.", "The search can still miss a lower structure. In 91 settled defects of a random sample, twelve further random starting structures at each charge that they held lowered the least energy at some Fermi level by over 0.1 eV in 11, in r²SCAN's first supercell. The median of those falls was 0.4 eV (17% of the gap), and the largest 1.9 eV. Counting unstable charges too, 27 of 424 states fell by over 0.1 eV. This record's values include no such further random structures.", "At a charge of −2, the stage with random starts replaced the search's earlier state, for a gain of under 0.5 eV. That earlier state may not have gone on to any larger supercell or hybrid, where it could be the lower. ", "To scale any error here, 0.1 eV is 9.1% of this crystal's gap in HSE06. The tests and other runs of ours that the methods' notes cite mostly used earlier builds of the programs."], "on r²SCAN": ["Aligned by the mean electrostatic potential, HSE06's valence-band top lies 0.21 eV below r²SCAN's, and its conduction-band bottom 0.11 eV above r²SCAN's, whose gap is 0.78 eV with the supercell's settings. Unless it is said below, a deep level stays put while those edges move, so its depth changes by that edge's shift.", "With r²SCAN, VASP also relaxed the states that are stable or nearly so in a larger supercell, of 128 atoms whose images lie 15.7 Å apart, and corrected them likewise. That changed their energies by +0.49 eV at +1, +0.38 eV at 0, +0.30 eV at −1, +0.21 eV at −2 and +0.43 eV at −3. In that cell they and the perfect crystal were last relaxed with four k-points in place of one, which by itself changed their energies by up to 0.27 eV. The results include those changes, while the structures and the relaxation that follows a capture are the first cell's. Any other charge takes the change of the nearest one that was repeated. Counting from the valence-band top, the first cell alone gave (+1/0) at 0.22 eV; (0/−1) at 0.53 eV; (−1/−2) at 1.00 eV. A still larger cell might move (+1/0) and the formation energy by up to as much again, either way.", "At a charge of +1, it has 1 Si at 1.50 Å, where Ge had 4 Si at 2.40 Å (of which 3 Si are now 2.84 to 2.99 Å away), and lies 1.0 Å off the site. At a charge of 0, with one unpaired electron and 37% of the atoms' spin on one Si, it has 1 Si at 1.49 Å, where Ge had 4 Si at 2.40 Å (of which 3 Si are now 2.63 to 2.90 Å away), and lies 1.0 Å off the site. At a charge of −1, it has 2 Si at 1.53 to 2.22 Å, where Ge had 4 Si at 2.40 Å (of which 2 Si are now 2.83 to 2.86 Å away), and lies 1.1 Å off the site. At a charge of −2, with one unpaired electron and 50% of the atoms' spin on two Si and one Ge, it has 2 Si at 1.49 to 2.39 Å, where Ge had 4 Si at 2.40 Å (of which 2 Si are now 2.61 to 2.84 Å away), and lies 1.2 Å off the site, and one Si atom has moved 0.7 Å towards the defect's site.", "These energies put the crystal 14 meV per atom above its competing phases of other formulas, which is within the functional's error, so it is taken as level with them, which narrows the chemical potentials' range or fixes them.", "At a charge of 0 the defect can capture an electron from the conduction-band bottom, which frees 0.63 eV. The atoms then move, by 3.5 amu^½ Å in mass-weighted distance, and give 0.27 eV to phonons, so the emission peaks at 0.37 eV. By the forces that set off that motion, the phonons' mean energy is 31 meV, and so the Huang–Rhys factor is 8.6. That makes the band 0.21 eV wide at half its height in the cold, and 0.29 eV at 300 K. The two states' parabolas cross 0.13 eV up, which is the classical barrier to capture without light. Any error in HSE06's gap passes into these energies. The two charges' structures weren't found in matching places and orientations, and copies that are alike in the crystal can differ in energy in this supercell at its one k-point. So the final state was relaxed again from its copy nearest the initial structure, and ended 0.07 eV higher. The forces lead towards that copy, so the relaxation and distance above are to it. Stiff modes rule the phonons' mean energy, so the Huang–Rhys factor is a lower bound. In our tests of an earlier version of this method in GaN, emission peaks were 0.15 to 0.9 eV too low, or 4 to 26% of its gap.", "H₂ is taken as no richer than at 1000 K and 1 bar, and all else is at 0 K.", "The level (+1/0) lies inside r²SCAN's own valence band, and would leave the gap if it moved with that edge to HSE06's. The level (+1/0) lies so near the valence-band top that the charge +1 may not be stable.", "The chemical potentials rest on energies at 0 K in r²SCAN, by our DFT code, of the elements, the host and any competing phases, each relaxed within its symmetry and searched for lower magnetic states in small cells. Those phases were picked from lists of known and predicted crystals by earlier calculations and learned potentials' estimates, so one may have been missed. Unmeasured cells that seem to be only the host with a little of the guest weren't counted."], "on HSE06": ["Our DFT code then relaxed the perfect cell and five of the defect's structures in HSE06, on the same lattice. The perfect cell's atoms hardly moved. The valence-band top is the perfect cell's highest level, moved by HSE06's step from its k-point to the true top, and the gap of 1.1 eV is HSE06's by our DFT code.", "At each structure's end our DFT code searched for a lower electronic state, with the net spin free. The atoms were held in that search, so it can miss a state that is lower only once they have moved. For the states that count it found none more than 0.03 eV lower.", "With r²SCAN, VASP also relaxed the states that are stable or nearly so in a larger supercell, of 128 atoms whose images lie 15.7 Å apart, and corrected them likewise. That changed their energies by +0.49 eV at +1, +0.38 eV at 0, +0.30 eV at −1, +0.21 eV at −2 and +0.43 eV at −3. In that cell they and the perfect crystal were last relaxed with four k-points in place of one, which by itself changed their energies by up to 0.27 eV. HSE06 wasn't run in that cell, and its energies at those charges are given the same changes. A still larger cell might move a level by up to as much again, either way. Any other charge takes the change of the nearest one that was repeated.", "As the Fermi level rises through the gap, the defect's charge goes from +1 to 0, then −1, then −2. (+1/0) lies 0.09 eV above the valence-band top and 1.01 eV below the conduction-band bottom. (0/−1) lies 0.39 eV above the valence-band top and 0.70 eV below the conduction-band bottom. (−1/−2) lies 0.84 eV above the valence-band top and 0.26 eV below the conduction-band bottom.", "Counting from the valence-band top, the study from r²SCAN's energies, in the same gap, has (+1/0) at 0.11 eV; (0/−1) at 0.46 eV; (−1/−2) at 0.91 eV.", "At a charge of +1, it has 1 Si at 1.50 Å, where Ge had 4 Si at 2.40 Å (of which 3 Si are now 2.87 to 3.03 Å away), and lies 1.0 Å off the site. At a charge of 0, with one unpaired electron and 52% of the atoms' spin on two Si, it has 1 Si at 1.50 Å, where Ge had 4 Si at 2.40 Å (of which 3 Si are now 2.66 to 2.90 Å away), and lies 1.0 Å off the site. At a charge of −1, it has 2 Si at 1.54 to 2.27 Å, where Ge had 4 Si at 2.40 Å (of which 2 Si are now 2.80 to 2.83 Å away), and lies 1.1 Å off the site. At a charge of −2, with one unpaired electron and 38% of the atoms' spin on two Si, it has 3 Si at 1.50 to 2.57 Å, where Ge had 4 Si at 2.40 Å (of which 1 Si is now 2.79 Å away), and lies 1.1 Å off the site.", "The defect's own relaxation in HSE06 gained 0.01 eV at +1, 0.02 eV at 0, 0.02 eV at −1, 0.03 eV at −2 and 0.01 eV at −3.", "At a charge of 0 the defect can capture an electron from the conduction-band bottom, which frees 0.70 eV. The atoms then move, by 3.7 amu^½ Å in mass-weighted distance, and give 0.34 eV to phonons, so the emission peaks at 0.36 eV. Of that relaxation, 0.02 eV is the correction for the cell's size, mostly for the ions' polarisation beyond it. The motion and its forces are only those within the cell. By the forces that set off that motion, the phonons' mean energy is 27 meV, and so the Huang–Rhys factor is 13. That makes the band 0.23 eV wide at half its height in the cold, and 0.33 eV at 300 K. The two states' parabolas cross 0.09 eV up, which is the classical barrier to capture without light. Any error in HSE06's gap passes into these energies. The two charges' structures weren't found in matching places and orientations, and copies that are alike in the crystal can differ in energy in this supercell at its one k-point. So the final state was relaxed again from its copy nearest the initial structure, and ended 0.07 eV higher. The forces lead towards that copy, so the relaxation and distance above are to it. Stiff modes rule the phonons' mean energy, so the Huang–Rhys factor is a lower bound. This hybrid's light, as it's calculated here, wasn't checked against measurement.", "The level (+1/0) lies so near the valence-band top that the charge +1 may not be stable."], "on DD-RSH-CAM": ["Our DFT code then relaxed the perfect cell and five of the defect's structures in DD-RSH-CAM, on the same lattice. The perfect cell's atoms hardly moved. The valence-band top is the perfect cell's highest level, moved by DD-RSH-CAM's step from its k-point to the true top, and the gap of 1.0 eV is DD-RSH-CAM's by our DFT code. DD-RSH-CAM's share of exact exchange falls from 100% at short range to 8% at long range, which is the inverse of the crystal's electronic permittivity, and is half way between at 0.4 Å.", "At each structure's end our DFT code searched for a lower electronic state, with the net spin free. The atoms were held in that search, so it can miss a state that is lower only once they have moved. For the states that count it found none more than 0.03 eV lower.", "With r²SCAN, VASP also relaxed the states that are stable or nearly so in a larger supercell, of 128 atoms whose images lie 15.7 Å apart, and corrected them likewise. That changed their energies by +0.49 eV at +1, +0.38 eV at 0, +0.30 eV at −1, +0.21 eV at −2 and +0.43 eV at −3. In that cell they and the perfect crystal were last relaxed with four k-points in place of one, which by itself changed their energies by up to 0.27 eV. DD-RSH-CAM wasn't run in that cell, and its energies at those charges are given the same changes. A still larger cell might move a level by up to as much again, either way. Any other charge takes the change of the nearest one that was repeated.", "As the Fermi level rises through the gap, the defect's charge goes from +1 to 0, then −1, then −2. (+1/0) lies 0.04 eV above the valence-band top and 0.96 eV below the conduction-band bottom. (0/−1) lies 0.29 eV above the valence-band top and 0.72 eV below the conduction-band bottom. (−1/−2) lies 0.78 eV above the valence-band top and 0.23 eV below the conduction-band bottom.", "Counting from the valence-band top, the study from r²SCAN's energies, in HSE06's gap of 1.1 eV, has (+1/0) at 0.11 eV; (0/−1) at 0.46 eV; (−1/−2) at 0.91 eV. That puts (+1/0) 0.98 eV, (0/−1) 0.63 eV and (−1/−2) 0.19 eV below HSE06's conduction-band bottom.", "At a charge of +1, it has 1 Si at 1.49 Å, where Ge had 4 Si at 2.40 Å (of which 3 Si are now 2.81 to 2.97 Å away), and lies 1.0 Å off the site. At a charge of 0, with one unpaired electron and 47% of the atoms' spin on two Si, it has 2 Si at 1.50 to 2.59 Å, where Ge had 4 Si at 2.40 Å (of which 2 Si are now 2.83 Å away), and lies 1.0 Å off the site. At a charge of −1, it has 2 Si at 1.54 to 2.22 Å, where Ge had 4 Si at 2.40 Å (of which 2 Si are now 2.76 to 2.79 Å away), and lies 1.1 Å off the site. At a charge of −2, with one unpaired electron and 43% of the atoms' spin on two Si and one Ge, it has 3 Si at 1.49 to 2.54 Å, where Ge had 4 Si at 2.40 Å (of which 1 Si is now 2.77 Å away), and lies 1.1 Å off the site, and one Si atom has moved 0.7 Å towards the defect's site.", "The defect's own relaxation in DD-RSH-CAM gained 0.01 eV at +1, 0.01 eV at 0, 0.01 eV at −1, 0.02 eV at −2 and 0.02 eV at −3.", "At a charge of 0 the defect can capture an electron from the conduction-band bottom, which frees 0.72 eV. The atoms then move, by 3.3 amu^½ Å in mass-weighted distance, and give 0.27 eV to phonons, so the emission peaks at 0.44 eV. By the forces that set off that motion, the phonons' mean energy is 29 meV, and so the Huang–Rhys factor is 9.4. That makes the band 0.21 eV wide at half its height in the cold, and 0.29 eV at 300 K. The two states' parabolas cross 0.18 eV up, which is the classical barrier to capture without light. Any error in DD-RSH-CAM's gap passes into these energies. The two charges' structures weren't found in matching places and orientations, and copies that are alike in the crystal can differ in energy in this supercell at its one k-point. So the final state was relaxed again from its copy nearest the initial structure, and ended 0.07 eV higher. The forces lead towards that copy, so the relaxation and distance above are to it. Stiff modes rule the phonons' mean energy, so the Huang–Rhys factor is a lower bound. This hybrid's light, as it's calculated here, wasn't checked against measurement.", "The level (+1/0) lies so near the valence-band top that the charge +1 may not be stable."]}, "run_times": ["HSE06 single point, with a search for lower states, in our DFT code (54 atoms): 201 s on 8 vCPUs (AMD EPYC).", "HSE06 relaxation, with a search for lower states, in our DFT code, 2 runs (54 atoms): 202 to 575 s each on 8 vCPUs (AMD EPYC, Intel Xeon).", "HSE06 band edges of the host in our DFT code (2 atoms): 6 s on 16 vCPUs (AMD EPYC).", "HSE06 relaxation, with a search for lower states, in our DFT code, 3 runs (54 atoms): 17 to 22 s each on one H200.", "HSE06 relaxation, with a search for lower states, in our DFT code, 2 runs (54 atoms): 19 to 20 s each on one H100.", "DD-RSH-CAM single point, with a search for lower states, in our DFT code (54 atoms): 271 s on 8 vCPUs (AMD EPYC).", "DD-RSH-CAM relaxation, with a search for lower states, in our DFT code, 2 runs (54 atoms): 125 to 421 s each on 8 vCPUs (AMD EPYC).", "DD-RSH-CAM band edges of the host in our DFT code (2 atoms): 12 s on 16 vCPUs (AMD EPYC).", "DD-RSH-CAM relaxation, with a search for lower states, in our DFT code, 5 runs (54 atoms): 27 to 31 s each on one H200.", "HSE06 single point, with a search for lower states, in our DFT code (54 atoms): 10 s on one H200.", "DD-RSH-CAM single point, with a search for lower states, in our DFT code (54 atoms): 10 s on one H200.", "HSE06 single point of a reference in our DFT code, 2 runs (2 atoms): 5 to 21 s each on 8 vCPUs (AMD EPYC).", "r²SCAN single point, with a search for lower states, in our DFT code, 5 runs (54 atoms): 50 to 103 s each on 8 vCPUs (AMD EPYC, Intel Xeon).", "r²SCAN single point of a reference in our DFT code, 2 runs (2 atoms): 3 to 4 s each on 8 vCPUs (AMD EPYC).", "G₀W₀ of the host in our DFT code (2 atoms): 8 s on 16 vCPUs (AMD EPYC).", "G₀W₀ of a doped supercell in our DFT code, 2 runs (54 atoms): 52 to 90 s each on 16 vCPUs (Intel Xeon)."]}